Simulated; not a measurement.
{"formula": "Cu2AlS3", "space_group": "Imm2", "property": "electron–phonon coupling and superconductivity", "method": {"name": "Harmonic phonons and their coupling to the electrons by linear response in r²SCAN, without spin–orbit coupling, and then the isotropic Eliashberg equations, with an assumed μ* of 0.13, the conventional value (arXiv:cond-mat/9604124), which we take at the phonons' root mean square energy", "program": "dft", "known_error": "In our tests on 39 superconductors it gave 0.3 to 5.5 times the measured transition temperature, and typically 1.3 times, on 20 its λ was typically 1.5 times the value inferred from experiment, and a few metals that hardly superconduct, or don't, got transitions of up to 12 K."}, "notes": ["The mesh of phonons stands for a supercell 11 Å wide. The electrons' smearing of 0.4 eV, with which the phonons were calculated, can hide a weak charge-density wave. For the sums over the Fermi surface, the phonons and their coupling were interpolated onto a much denser mesh.", "A transition temperature of zero means that none was found down to 0.1 K."], "caution": "Some of these results are doubtful; see the notes after them.", "structure": {"cell": {"a": 3.652, "b": 11.151, "c": 5.334}, "sites": [["Cu", "4d", 0, 0.3305, 0], ["Al", "2a", 0, 0, 0.016], ["S", "2b", 0, 0.5, 0.2587], ["S", "4d", 0, 0.1669, 0.2526]], "relaxed_in": "r²SCAN", "starting_structure": "a calculated one from the Alexandria database"}, "values": {"electron_phonon_coupling_lambda": 0.25, "lambda_by_the_element_that_moves": {"Cu": 0.12, "Al": 0.03, "S": 0.1}, "three_lowest_branches_share_of_lambda_percent": 36, "most_strongly_coupled_share_of_the_zone_that_gives_half_of_lambda_percent": 30, "superconducting_temperature_K": 0.0, "superconducting_temperature_at_other_mu_star_K": {"0.10": 0, "0.16": 0}, "superconducting_temperature_anisotropic_K": 0.0, "sommerfeld_coefficient_with_phonon_enhancement_mJ_per_K2_per_mol_of_formula_units": 10, "states_of_both_spins_at_fermi_level_per_eV_per_atom": 0.58, "plasma_energy_eV": 2.5, "root_mean_square_fermi_speed_1e6_m_per_s": 0.28, "coupling_weighted_logarithmic_mean_phonon_energy_meV": 16, "coupling_weighted_root_mean_square_phonon_energy_meV": 26, "lambda_times_mean_square_phonon_energy_meV2": 170, "phonon_energy_below_which_half_of_lambda_lies_meV": 14, "highest_phonon_energy_meV": 56}, "ground_state": {"method": "r²SCAN", "program": "dft", "energy_above_hull_meV_per_atom": 4, "magnetic_order": "none"}, "notes_on_the_results": {"notes": ["The density of states is averaged over much less than 0.1 eV, and a mean over that range differs from it.", "With an eighth of the points on the mesh for the Fermi surface, λ comes out within 1%. The full mesh's density of states is within 3% of the converged one. The phonons' own mesh wasn't refined. The phonons were calculated directly at none of the wavevectors that would double the primitive cell, so an instability there could be missed."]}, "run_times": {"this_property": ["r²SCAN single point, 2 runs (6 atoms): 6 s (96 k-points) and 27 s (960 k-points) on 4 vCPUs (Intel Xeon).", "r²SCAN relaxation (6 atoms, 360 k-points, 2 steps): 15 s on 4 vCPUs (Intel Xeon).", "r²SCAN DFPT electron–phonon coupling with its ground state, Boltzmann resistivity and Eliashberg equations (6 atoms, 405 k-points, 15-point q-mesh, 7,680-point fine k- and q-mesh): 58 min on 60 vCPUs (Intel Xeon).", "Together these used 58 vCPU-hours."]}}